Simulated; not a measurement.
{"formula": "MgTiSn(PO4)3", "space_group": "R3c", "property": "Mössbauer parameters", "of": {"nucleus": "119Sn"}, "method": {"name": "r²SCAN", "program": "dft", "known_error": "In our tests its isomer shifts missed 27 measured ones by 0.12 mm/s on average, and its splittings were typically a quarter off, and too large for tin(II)."}, "notes": ["The parameters are for atoms at rest. Velocities are for the γ ray of 23.87 keV. They are calculated without the U, on the structure and in the magnetic order that r²SCAN+U gave. The splitting has the sign of eQVzz, for the excited level's tabulated quadrupole moment Q of −132 mb (Stone, IAEA, INDC(NDS)-0833, 2021).", "The hyperfine field rests on the calculated magnetic order, leaves out its orbital and dipolar parts, and isn't given as a value. At Sb in Pd₂MnSb it was 15% too large (Phys. Rev. C 13, OSTI 7362589).", "The isomer shift is against CaSnO₃ or SnO₂, from the density at the nucleus by a straight line that is fitted to the measured shifts of 27 sites. How well it ranks similar crystals hasn't been tested.", "Spin–orbit coupling is left out, which can move the gradients at and beside Sn. In our tests it moved some heavy elements' by next to nothing, and Bi's in Bi₂Se₃ by over half.", "The gradients are those of the magnetic state, whose order, uneven filling of the orbitals or slight distortion can give a site a gradient or an asymmetry that the structure's symmetry forbids.", "The remaining notes are on the crystal's structure and ground state.", "r²SCAN+U can choose the wrong magnetic order, or give one to a crystal that really has none.", "A U can give moments to a compound with one d electron that really has none, as it does the metal SrVO₃, and VO₂, whose ions really pair."], "caution": "The crystal's structure or ground state is in some doubt; see the notes after the results.", "values": {"sites": {"Sn": {"isomer_shift_mm_per_s": -0.25, "quadrupole_splitting_mm_per_s": -0.05, "Vzz_1e21_V_per_m2": 0.64, "asymmetry": 0, "Vzz_axis": "along c", "contact_hyperfine_field_T": null}}}, "structure": {"cell": {"a": 8.684, "c": 20.731}, "sites": [["Mg", "6a", 0, 0, -0.0003], ["Ti", "6a", 0, 0, 0.1394], ["Sn", "6a", 0, 0, 0.3516], ["P", "18b", -0.0012, 0.2975, 0.2446], ["O", "18b", 0.013, 0.1789, 0.9208], ["O", "18b", 0.1304, 0.4647, 0.9732], ["O", "18b", 0.1409, 0.4605, 0.8517], ["O", "18b", 0.1637, 0.4832, 0.2374]], "relaxed_in": "r²SCAN+U (U = 1.4 eV on Ti)", "starting_structure": "a calculated one from the Materials Project"}, "ground_state": {"method": "r²SCAN+U", "program": "dft", "energy_above_hull_meV_per_atom": 39, "magnetic_order": "ferromagnetic", "kind_of_order_is_decided_in_this_method": false}, "notes_on_the_results": {"notes": ["At Sn the calculation gives a contact hyperfine field of +1.8 T, counted as positive along the crystal's net spin moment.", "By Löwdin's projections, Sn's valence shell holds 0.75 s and 1.39 p electrons, of which the p orbital along the axis of Vzz holds 0.47 electrons, and the two across it 0.46 each on average. These counts move charge from anions to cations, so they compare only between sites with like neighbours, and to about 0.03 electron. In our tests an imbalance of under 0.2 electron followed the gradient poorly. In a few test crystals an s electron was worth about +3.6 mm/s of shift, and a p electron −0.4.", "The remaining notes are on the crystal's structure and ground state.", "The magnetic order is undecided, since the lowest states are too close to rank with confidence.", "The electrons with a U may settle in several states, and this is the lowest that a search found in this cell."]}, "run_times": {"this_property": ["r²SCAN single point (36 atoms, 3×3×3 k-mesh, spin-polarised): 70 s on 4 vCPUs (AMD EPYC).", "r²SCAN single point, 2 runs (36 atoms, 108 k-points, spin-polarised): 51 to 56 s each on 16 vCPUs (AMD EPYC).", "r²SCAN single point with electric field gradients (36 atoms, 108 k-points, spin-polarised): 45 s on 16 vCPUs (AMD EPYC).", "Together these used 45 vCPU-minutes."]}}